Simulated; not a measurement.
{"subject": "A step of wet etching: the Zr–O bond of Zr(OH)₃–OZr(OH)₃, attacked in water by H₃O⁺ (hydrolysis), with 4 further water molecules", "context": "The cluster is a free molecule that stands for one site of ZrO₂, with no lattice to hold it. A metal starts with at most four neighbours here, fewer than it has in many solids, and so may react far more easily than its film. Its levels include its uptake of water, which is taken to be fast, so they aren't like for like with a nonmetal's. It can take up only the case's own few waters, which it shares with any second metal, so it may still have too few. The etchant is met in acid baths. Clusters and etchants are crossed systematically, so this needn't be a workable etch, and one step's rate isn't a film's etch rate.", "cluster_smiles": "[OH][Zr]([OH])([OH])[O:2][Zr:1]([OH])([OH])[OH]", "etchant_smiles": "[OH3+:3]", "numbered_atoms": "1 is the centre, 2 leaves it, and 3 or an atom like it attacks. Protons on N, O, S and halogens are free to move, so the names are of the starting forms.", "total_charge": 1, "method": {"search": "A learned potential (OrbMol-v2), with a correction for the solvent that we fitted to DFT, searched at random for the complexes, intermediates and saddles, with protons passing directly or by way of the other molecules. It kept only paths on which the named etchant breaks the named bond, though a water may bind the centre too, and which leave the cluster's other bonds whole. So an attack by another of the molecules, on another bond or on a capping group may be faster. It also left out structures with a further bridge to a metal, which can be much lower. Most of that search ran on a quicker network that we taught to copy the potential, which then refined the lowest. A second search tried more of the waters on each metal, and other ways of sharing them and their protons, at the minima and saddles of the likelier paths, and a third did so again at those that then seemed to decide the barrier. DFT converged those that seemed clearly lower, and ωB97M-V chose among them. B3LYP-D4 binds each of a metal's ligands about 10 kJ/mol more weakly than ωB97M-V. That, and its liking for H₃O⁺, were then allowed for in choosing those forms, the paths and the side wells. All structures are closed shells, so no path by way of radicals, or of the solid's own electrons and holes, was searched.", "structures_and_vibrations": "B3LYP-D4 in PySCF, in a C-PCM continuum of water with SMD's radii (but at least 2 Å for metals), then converged the lowest candidates, followed each saddle downhill to both its ends by relaxations in short steps, and gave the vibrations, by differences of its forces. Its basis is def2-SVP on H to F, and def2-TZVP on heavier atoms without the main groups' f functions, with diffuse functions on N, chalcogens and halogens. Every structure, vibration and energy here is from DFT or beyond. ", "energies": "Final energies are single points by PySCF, in the def2-TZVPD basis with density fitting, in SMD's continuum of water at 25 °C, with SMD18's radii for Br and I and at least 2 Å for each metal. Elements past Kr have def2's scalar-relativistic core potentials, and there is no other relativity, no spin–orbit coupling and no counterpoise correction. The second continuum is C-PCM, with 1.2 times the van der Waals radii (1.32 Å for H, and at least 2.4 Å for metals) and no surface tensions. The values in a vacuum are on the same structures. There most ions with two or more negative charges don't bind their last electrons, which only the basis holds in. CCSD(T) is a composite estimate of its basis limit in a vacuum, with ωB97M-V's solvation energy added: Hartree–Fock in quadruple zeta, MP2's correlation extrapolated from triple and quadruple zeta (both by PySCF), and Psi4's DLPNO-CCSD(T) less its local MP2 in triple zeta, with its normal cut-offs, but for a tight one on pairs and looser ones on triples. The bases are jun-cc-pV(n+d)Z for H, B to F and Al to Cl, cc-pwCVnZ for the d block, and aug-cc-pwCVnZ less its highest diffuse shell for the heavier p block, with core potentials from Cu on. The d block's outer cores and the heavier p block's d shells are correlated, and other cores are frozen. On 14 small reactions of ours, the local approximation was 0.014 eV (0.6% of their mean size) from canonical CCSD(T) on average, and at most 0.04 eV (3%), and bound every complex a little too weakly.", "charges_and_bond_orders": "Charges, Wiberg's bond orders (both in intrinsic atomic orbitals) and frontier levels are ωB97M-V's in SMD. Atoms are numbered by their lines in that point's own structure, and angles are in degrees.", "free_energies": "A free energy adds to each method's energy the zero-point and thermal terms of a rigid rotor and harmonic oscillator, with Grimme's free-rotor entropy for soft modes, at 1 mol/L. Each state is the lowest arrangement that was found for it, with no symmetry number or entropy of conformers, so values are for one bond. Changes of conformer and of hydrogen bonds, the moves of protons away from an intermediate's centre or within the reactants' and products' complexes, and a metal's uptake of water are all taken to be fast.", "barriers_and_rates": "The barrier is the largest rise in free energy along the path, from the separate reactants, their complex, or any intermediate that is reached before that rise's top. B3LYP-D4, with estimated thermal terms, judges which minima off the path are so reached. But where such a minimum seemed deep enough to raise the barrier, and its way in lay within about 30 kJ/mol of that top, ωB97M-V at 25 °C settles it for all methods. Every method's barrier is along the path that is lowest by ωB97M-V, which needn't be its own lowest. Rates are Eyring's, with no tunnelling or recrossing. The continuum is that of pure water at 25 °C at every temperature, which is a rough stand-in for a hot or concentrated bath, and its own entropy is counted in the energy. Bringing molecules together costs a gas's entropy here, so a barrier from the separate reactants probably grows too fast with temperature, by roughly 15 kJ/mol in 100 K, and these rates give no reliable activation energy."}, "known_errors": "These calculations missed their check against measurements, in every method. On 31 measured rates of molecules in water, ωB97M-V's barriers are 13 kJ/mol (17%) off on average, which is over a hundredfold in rate. It orders 49 of 53 clearly different pairs of molecules' rates rightly, but its differences are about as far off as the measured ones are large. Against 19 etch rates of Si, Ge and their compounds, each taken as one site's barrier, it's 27 kJ/mol (30%) off, and orders only 16 of 21 clear pairs rightly, so it doesn't predict selectivities. Its 22 activation energies are 30 kJ/mol (51%) too low on average. No molecule tested an oxidation, fluoride's attack on Si, or any bond of Si or Ge but Si–O, and nothing tested HfO₂, ZrO₂, a low-k film or any III–V compound but AlN. For metals, ωB97M-V's barriers are 15 kJ/mol (29%) too low on average for eight exchanges on dissolved Al and Ga. Against nine etch rates of metals' oxides they are 44 (54%) too low, and order only 8 of 14 clear pairs rightly. Water's own path also runs in such a bath, so a barrier above water's doesn't mean that this etchant slows the step. In our own tests, three new searches in place of the one, with an earlier and less thorough way of following them up, moved 102 barriers by 4 kJ/mol (6%) on average, 13 of them by over 10, and by at most 26. Converging and vibrating the structures again in a triple-zeta basis on every atom moved 21 smaller cases' barriers by 1.2 kJ/mol (1.4%) on average, and by at most 4. The forces leave out the grid's response. Adding it, on a finer grid, moved 34 structures' free energies by 0.3 kJ/mol on average (0.4% of a typical barrier), and by at most 3.", "separate_reactants": {"about": "The zero of every level is the cluster alone at 1 mol/L, and the etchant together with its waters at 1 mol/L, each in the continuum. Its metal has taken up no more water there, so the other levels include any that it then binds.", "cluster": {"centre": "Zr6", "centre's_charge": 1.84, "centre's_neighbours": [{"atoms": "Zr6–O5", "group": "O(Zr), which leaves", "length_ang": 1.965, "bond_order": 0.93, "charge": -0.84, "hydrogen_bonds_accepted": 0}, {"atoms": "Zr6–O7", "group": "OH", "length_ang": 2.01, "bond_order": 0.8, "charge": -0.86, "hydrogen_bonds_accepted": 1, "angle_from_the_leaving_atom": 103}, {"atoms": "Zr6–O8", "group": "OH", "length_ang": 1.994, "bond_order": 0.86, "charge": -0.87, "hydrogen_bonds_accepted": 0, "angle_from_the_leaving_atom": 111}, {"atoms": "Zr6–O9", "group": "OH", "length_ang": 1.986, "bond_order": 0.89, "charge": -0.86, "hydrogen_bonds_accepted": 0, "angle_from_the_leaving_atom": 114}], "highest_filled_eV": -10.892, "lowest_empty_eV": 0.507}, "etchant_with_its_waters": {"molecules": "H₃O⁺ + 4 H₂O", "highest_filled_eV": -11.973}}, "mechanism": "hydrolysis, in which the metal's uptake of water isn't counted as a step of its own", "lowest_path_found": [{"point": "the reactants' complex", "molecules": "Zr₂H₁₅O₁₁⁺ + H₂O", "free_energy_at_25_C_kJ_per_mol": {"ωB97M-V": -129.2, "PBE0-D3(BJ)": -97.4, "r²SCAN-D4": -115.5, "LC-ωPBE-D3(BJ)": -124.5, "ωB97M-V in C-PCM": -171.7}, "energy_without_thermal_terms_by_ωB97M-V_kJ_per_mol": -197.8, "centre": "Zr6", "centre's_charge": 1.75, "centre's_neighbours": [{"atoms": "Zr6–O5", "group": "OH(Zr), which leaves", "length_ang": 2.184, "bond_order": 0.44, "charge": -0.81, "hydrogen_bonds_accepted": 0}, {"atoms": "Zr6–O7", "group": "OH", "length_ang": 2.043, "bond_order": 0.73, "charge": -0.83, "hydrogen_bonds_accepted": 1, "angle_from_the_leaving_atom": 88}, {"atoms": "Zr6–O8", "group": "OH", "length_ang": 1.994, "bond_order": 0.9, "charge": -0.84, "hydrogen_bonds_accepted": 0, "angle_from_the_leaving_atom": 162}, {"atoms": "Zr6–O9", "group": "OH₂", "length_ang": 2.285, "bond_order": 0.33, "charge": -0.72, "hydrogen_bonds_accepted": 0, "angle_from_the_leaving_atom": 79}, {"atoms": "Zr6–O11", "group": "OH", "length_ang": 1.994, "bond_order": 0.88, "charge": -0.85, "hydrogen_bonds_accepted": 0, "angle_from_the_leaving_atom": 93}, {"atoms": "Zr6–O14", "group": "OH₂", "length_ang": 2.31, "bond_order": 0.31, "charge": -0.73, "hydrogen_bonds_accepted": 0, "angle_from_the_leaving_atom": 83}], "imaginary_modes_counted_as_real_per_cm": ["58i"]}, {"point": "saddle 1", "what": "Between the two ends of its descents, Zr6–O5 breaks.", "unstable_mode_per_cm": "127i", "that_mode_mostly_changes": ["O5–Zr6"], "free_energy_at_25_C_kJ_per_mol": {"ωB97M-V": -74.1, "PBE0-D3(BJ)": -50.7, "r²SCAN-D4": -67.6, "LC-ωPBE-D3(BJ)": -71.2, "ωB97M-V in C-PCM": -106.9}, "energy_without_thermal_terms_by_ωB97M-V_kJ_per_mol": -140.8, "centre": "Zr6", "centre's_charge": 1.8, "centre's_neighbours": [{"atoms": "Zr6–O5", "group": "OH(Zr), which leaves", "length_ang": 3.095, "bond_order": 0.06, "charge": -0.8, "hydrogen_bonds_accepted": 1}, {"atoms": "Zr6–O7", "group": "OH", "length_ang": 2.067, "bond_order": 0.66, "charge": -0.84, "hydrogen_bonds_accepted": 1, "angle_from_the_leaving_atom": 76}, {"atoms": "Zr6–O9", "group": "OH", "length_ang": 2.014, "bond_order": 0.8, "charge": -0.87, "hydrogen_bonds_accepted": 1, "angle_from_the_leaving_atom": 64}, {"atoms": "Zr6–O11", "group": "OH", "length_ang": 2.043, "bond_order": 0.73, "charge": -0.82, "hydrogen_bonds_accepted": 1, "angle_from_the_leaving_atom": 83}, {"atoms": "Zr6–O12", "group": "OH₂", "length_ang": 2.303, "bond_order": 0.32, "charge": -0.73, "hydrogen_bonds_accepted": 0, "angle_from_the_leaving_atom": 83}, {"atoms": "Zr6–O14", "group": "OH", "length_ang": 1.973, "bond_order": 0.95, "charge": -0.82, "hydrogen_bonds_accepted": 0, "angle_from_the_leaving_atom": 173}]}, {"point": "the products' complex", "molecules": "ZrH₈O₆ + ZrH₉O₆⁺", "free_energy_at_25_C_kJ_per_mol": {"ωB97M-V": -111.0, "PBE0-D3(BJ)": -79.5, "r²SCAN-D4": -100.8, "LC-ωPBE-D3(BJ)": -106.4, "ωB97M-V in C-PCM": -156.7}, "energy_without_thermal_terms_by_ωB97M-V_kJ_per_mol": -169.9, "centre": "Zr6", "centre's_charge": 1.72, "centre's_neighbours": [{"atoms": "Zr6–O5", "group": "OH(Zr), which leaves", "length_ang": 4.308, "bond_order": 0, "charge": -0.84, "hydrogen_bonds_accepted": 1}, {"atoms": "Zr6–O7", "group": "OH", "length_ang": 2.002, "bond_order": 0.86, "charge": -0.86, "hydrogen_bonds_accepted": 0}, {"atoms": "Zr6–O8", "group": "OH₂", "length_ang": 2.255, "bond_order": 0.36, "charge": -0.72, "hydrogen_bonds_accepted": 0}, {"atoms": "Zr6–O9", "group": "OH", "length_ang": 2.004, "bond_order": 0.86, "charge": -0.86, "hydrogen_bonds_accepted": 0}, {"atoms": "Zr6–O11", "group": "OH₂", "length_ang": 2.263, "bond_order": 0.35, "charge": -0.72, "hydrogen_bonds_accepted": 0}, {"atoms": "Zr6–O13", "group": "OH", "length_ang": 2.005, "bond_order": 0.86, "charge": -0.86, "hydrogen_bonds_accepted": 0}, {"atoms": "Zr6–O14", "group": "OH₂", "length_ang": 2.262, "bond_order": 0.35, "charge": -0.72, "hydrogen_bonds_accepted": 0}]}], "barrier": {"at_25_C_kJ_per_mol": {"ωB97M-V": 55.1, "PBE0-D3(BJ)": 46.7, "r²SCAN-D4": 47.9, "LC-ωPBE-D3(BJ)": 53.3, "ωB97M-V in C-PCM": 64.8}, "range_over_the_methods_kJ_per_mol": 18.1, "that_range_as_percent_of_ωB97M-V's_barrier": 33, "by_ωB97M-V_it_runs": "from the reactants' complex to saddle 1", "its_parts_by_ωB97M-V_kJ_per_mol": {"energy_in_a_vacuum": 98.2, "the_continuum": -41.2, "zero_point_energy": -3.3, "thermal_enthalpy": -2.2, "minus_T_times_entropy": 3.7}, "the_same_rise_by_the_structures'_B3LYP-D4_kJ_per_mol": 52.5}, "rates": [{"celsius": 25, "barrier_by_ωB97M-V_kJ_per_mol": 55.1, "log10_of_the_rate_per_second_with_1_mol_per_L_of_etchant": {"ωB97M-V": 3.1, "PBE0-D3(BJ)": 4.6, "r²SCAN-D4": 4.4, "LC-ωPBE-D3(BJ)": 3.4, "ωB97M-V in C-PCM": 1.4}}, {"celsius": 80, "barrier_by_ωB97M-V_kJ_per_mol": 55.9, "log10_of_the_rate_per_second_with_1_mol_per_L_of_etchant": {"ωB97M-V": 4.6, "PBE0-D3(BJ)": 5.8, "r²SCAN-D4": 5.7, "LC-ωPBE-D3(BJ)": 4.9, "ωB97M-V in C-PCM": 3.2}}, {"celsius": 160, "barrier_by_ωB97M-V_kJ_per_mol": 57.2, "log10_of_the_rate_per_second_with_1_mol_per_L_of_etchant": {"ωB97M-V": 6.1, "PBE0-D3(BJ)": 7.1, "r²SCAN-D4": 6.9, "LC-ωPBE-D3(BJ)": 6.3, "ωB97M-V in C-PCM": 4.9}}], "net_reaction": {"about": "That bond's reaction with the neutral reagent, between separate molecules in the continuum with no explicit water, each at 1 mol/L but for water, which is pure. Against eight measured equilibria, ωB97M-V's net reactions are 28 kJ/mol (109%) too favourable for the four in which HF replaces a borate's OH, and 6 (47%) off on average for the rest.", "smiles": "O + [OH][Zr]([OH])([OH])[O][Zr]([OH])([OH])[OH] >> [OH][Zr]([OH])([OH])[OH] + [OH][Zr]([OH])([OH])[OH]", "free_energy_at_25_C_kJ_per_mol": {"ωB97M-V": 3.5, "PBE0-D3(BJ)": 7.0, "r²SCAN-D4": 6.9, "LC-ωPBE-D3(BJ)": 4.0, "CCSD(T)": 14.0, "ωB97M-V in C-PCM": -0.5}, "energy_without_thermal_terms_by_ωB97M-V_kJ_per_mol": 39.0}, "starts_in_the_search": 11459, "series": ["M(OH)₃–OM(OH)₃, in which what changes is the element M", "Zr(OH)₃–OZr(OH)₃ with each etchant"], "structures_ang": {"the separate cluster": ["O -2.193 0.197 0.410", "Zr -0.830 1.626 0.613", "O -0.705 2.315 2.484", "O -1.152 3.175 -0.607", "O 0.803 0.642 0.095", "Zr 1.154 -1.198 -0.498", "O -0.678 -2.026 -0.481", "O 2.355 -2.143 0.782", "O 2.017 -1.304 -2.283", "H -1.859 -0.671 0.086", "H -0.730 1.782 3.292", "H -1.416 3.128 -1.537", "H -1.011 -2.685 -1.108", "H 2.250 -2.194 1.743", "H 1.997 -0.644 -2.992"], "the reactants' complex": ["O -1.483 2.005 -1.292", "Zr 0.293 1.892 -0.319", "O 1.505 1.759 -2.307", "O 2.320 1.273 0.575", "O 0.256 -0.224 -0.722", "Zr 0.438 -2.036 0.484", "O 2.121 -1.222 1.309", "O 0.019 -3.556 1.703", "O -1.674 -2.269 -0.357", "O -0.460 1.765 1.567", "O 1.237 -3.081 -1.015", "O 0.900 3.767 -0.381", "O -3.094 -0.108 -0.853", "O -0.732 -0.793 2.041", "H -1.899 2.824 -1.597", "H 2.166 2.447 -2.485", "H 2.668 1.829 1.289", "H 2.387 -1.385 2.225", "H -0.599 -3.713 2.429", "H -2.220 -1.448 -0.564", "H -0.687 0.206 1.914", "H -0.037 2.186 2.329", "H 1.512 4.387 -0.796", "H 1.922 0.914 -2.543", "H 2.320 0.320 0.916", "H 0.013 -0.435 -1.637", "H 0.950 -3.869 -1.496", "H -2.530 0.689 -1.053", "H -3.683 -0.207 -1.616", "H -1.665 -1.018 2.169", "H -2.264 -2.899 0.083"], "saddle 1": ["O -1.232 3.379 -1.625", "Zr -0.479 1.193 -1.639", "O 1.276 1.626 -2.490", "O 0.396 2.025 0.274", "O -0.069 -0.702 -1.099", "Zr -0.051 -1.491 1.893", "O 1.219 0.138 1.799", "O 2.444 -1.643 -1.111", "O -0.912 -2.812 0.640", "O -2.260 0.939 -0.251", "O -1.696 -0.281 1.955", "O 1.918 -2.530 1.303", "O -1.580 1.015 -3.259", "O 0.031 -2.198 3.733", "H -1.271 3.876 -0.791", "H 2.120 1.825 -2.061", "H 1.094 2.692 0.187", "H 2.167 0.013 1.646", "H 1.535 -1.243 -1.183", "H -0.466 -3.481 0.102", "H -2.803 1.721 -0.066", "H 3.056 -0.892 -1.116", "H 1.901 -3.500 1.296", "H -2.083 0.480 0.640", "H 0.751 1.300 0.908", "H -0.662 -1.444 -0.892", "H -1.926 0.254 2.729", "H -2.240 1.393 -3.852", "H -2.036 3.607 -2.121", "H -0.373 -3.016 4.061", "H 2.229 -2.242 0.389"], "the products' complex": ["O -2.652 2.732 0.959", "Zr -1.519 1.356 0.052", "O -1.675 2.916 -1.679", "O 0.348 1.954 0.587", "O -0.873 0.238 -1.549", "Zr 2.307 -1.898 0.420", "O 3.697 -1.912 -1.022", "O 0.487 -1.846 -0.910", "O 1.918 -3.863 0.477", "O -3.591 0.618 -0.722", "O 0.751 -1.239 1.924", "O -1.543 -0.175 1.403", "O 3.532 -1.793 2.004", "O 2.246 0.314 -0.044", "H -3.301 3.381 0.655", "H -1.056 2.871 -2.425", "H 0.566 2.623 1.251", "H 4.146 -1.176 -1.459", "H -0.137 -2.586 -0.870", "H 1.323 -4.391 -0.073", "H -4.383 1.173 -0.646", "H -3.669 0.130 -1.557", "H 1.052 -0.841 2.755", "H -0.162 -0.843 1.715", "H 1.516 0.966 0.225", "H -1.116 0.299 -2.482", "H 3.316 -1.738 2.945", "H -0.044 -1.019 -1.181", "H -1.788 3.857 -1.469", "H 2.611 0.624 -0.886", "H -2.308 -0.734 1.603"]}, "run_times": ["search by a learned potential (OrbMol-v2) plus a model of solvation (31 atoms): 918 s on 32 vCPUs (AMD EPYC).", "convergence of saddles, with the descents to their ends, by B3LYP-D4 in C-PCM water, in PySCF, 2 runs (31 atoms): 663 to 1,819 s each on 16 vCPUs (AMD EPYC, Intel Xeon).", "relaxation of the lowest candidates by B3LYP-D4 in C-PCM water, in PySCF, 4 runs (31 atoms): 340 to 1,164 s each on 16 vCPUs (AMD EPYC, Intel Xeon).", "search by a learned potential (OrbMol-v2) plus a model of solvation, 5 runs (15 to 31 atoms): 187 to 1,179 s each on 16 vCPUs (AMD EPYC, Intel Xeon).", "vibrations by B3LYP-D4 in C-PCM water, in PySCF, 3 runs (31 atoms): 1,172 to 1,584 s each on 32 vCPUs (AMD EPYC).", "def2-TZVPD single points in PySCF, in four functionals in SMD water, and in ωB97M-V also in C-PCM and a vacuum, 5 runs (31 atoms): 1,096 to 1,379 s each on 8 vCPUs (AMD EPYC, Intel Xeon).", "relaxation of the lowest candidates by B3LYP-D4 in C-PCM water, in PySCF (15 atoms): 233 s on 8 vCPUs (AMD EPYC).", "vibrations by B3LYP-D4 in C-PCM water, in PySCF (15 atoms): 340 s on 16 vCPUs (AMD EPYC).", "relaxation of the lowest candidates by B3LYP-D4 in C-PCM water, in PySCF, 3 runs (3 to 16 atoms): 17 to 140 s each on 4 vCPUs (AMD EPYC).", "vibrations by B3LYP-D4 in C-PCM water, in PySCF, 3 runs (3 to 16 atoms): 7 to 362 s each on 4 vCPUs (AMD EPYC).", "search by a learned potential (OrbMol-v2) plus a model of solvation, 2 runs (3 to 9 atoms): 10 to 228 s each on 4 vCPUs (AMD EPYC).", "def2-TZVPD single points in PySCF, in four functionals in SMD water, and in ωB97M-V also in C-PCM and a vacuum, 4 runs (3 to 16 atoms): 18 to 511 s each on 4 vCPUs (AMD EPYC)."]}